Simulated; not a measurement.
{"title": "H• breaking the last Si–O back bond of (*O)SiF₃, from the Si side, on amorphous SiO₂ with 4.1 OH per nm² (after 2 HF), at site 1", "sort": "a radical's attack on the last back bond", "process": "chemical etching, by neutral molecules or atoms in a vacuum, with no ions, light or solvent", "equation": "(*O)SiF₃ + H(g) → *O• + SiHF₃(g)", "notation": "A star marks an atom that is bound to the rest of the solid, a dot a dangling bond, and (g) one molecule or atom in the gas.", "surface": "amorphous SiO₂ with 4.1 OH per nm². On the reacting Si atom, F took the place of OH. The surface had already been through (*O)₃SiF + HF(g) → (*O)₂SiF₂ + *OH. Then came (*O)₂SiF₂ + HF(g) → (*O)SiF₃ + *OH. Each earlier step gave the lowest such product that a search found, whatever its barrier. The values are those of this slab's site 1 alone, and a glass's other sites can differ widely, even with the same formula.", "molecules": ["H, hydrogen atom"], "series": [{"series": "A radical breaks one of a surface atom's bonds (the surface: amorphous SiO₂ with 4.1 OH per nm²; the site: 1; the bond: to *O (a back bond); the atom's end groups: F₃; the atom's bonds to the solid: 1; the atom that the radical attacks: the reacting one; the earlier steps: 2 × HF)", "what_changes": "the etchant", "here": "H"}, {"series": "A radical breaks one of a surface atom's bonds (the etchant: H; the surface: amorphous SiO₂ with 4.1 OH per nm²; the site: 1; the bond: to *O (a back bond); the atom's end groups: F₃; the atom's bonds to the solid: 1; the earlier steps: 2 × HF)", "what_changes": "the atom that the radical attacks", "here": "the reacting one"}, {"series": "A radical breaks one of a surface atom's bonds (the etchant: H; the atom's end groups: F₃; the atom's bonds to the solid: 1; the atom that the radical attacks: the reacting one; the earlier steps: 2 × HF; the kind of bond: one to the solid)", "what_changes": "the surface and its site", "here": "amorphous SiO₂ with 4.1 OH per nm²; site 1; (*O)SiF₃; bond to *O (a back bond)"}, {"series": "A radical breaks one of a surface atom's bonds (the etchant: H; the surface: amorphous SiO₂ with 4.1 OH per nm²; the site: 1; the atom's end groups at first: F; the atom that the radical attacks: the reacting one; the kind of bond: one to the solid; the earlier steps' gas: HF)", "what_changes": "the number of earlier steps on that atom", "here": "2, (*O)SiF₃, bond to *O (a back bond)"}], "method": {"slab": "The slab was cut from a glass that the learned potential PET-MAD-S 1.6 quenched from the melt, and that r²SCAN+rVV10 relaxed to zero stress. Its lower part is held, and the cut bonds there are capped with H or OH. That potential chose which silanols to condense, and annealed the top, and r²SCAN+rVV10 then chose among several forms. For this record DFT relaxed all but the 34 held atoms of the slab's 104 (Si₂₉H₁₃O₅₉F₃), in a periodic cell of 12.05 by 12.04 Å at 91° (1.45 nm²) that is 27.5 Å high. The cell's sides and the held atoms' places were set beforehand, with our DFT code, another plane-wave PAW code.", "dft": "Plane-wave PAW DFT in VASP 6.6.1, with a cutoff of 500 eV, the Γ point alone, Gaussian smearing of 0.01 eV and a dipole correction. Each gas is one molecule in a box, at the same cutoff. The PAW datasets are VASP's F_GW_new, H_GW, O_GW_new and Si, whose projectors are applied in real space on slabs. Structures were converged on r²SCAN+rVV10's own forces, to 0.03 eV/Å unless a doubt says otherwise, by our optimiser, in which a learned potential only chooses the next point. Each energy is then a single point from a fresh start, with its total moment held at a whole number. Where a closed shell on a slab had orbitals that polarise easily, or a narrow gap, a start with opposed moments was tried too, and a triplet if that won, if the gap was narrow or, in r²SCAN+rVV10, if one atom had filled and empty levels close together. A molecule with a small gap was tried at other total moments. Other methods began from r²SCAN+rVV10's moments, and on a slab kept an open shell's total. The lowest state is given, and that search can miss a lower one. The values in HSE06-D3(BJ), rev-vdW-DF2 and RPBE are such single points on r²SCAN+rVV10's structures, and not those methods' own minima or saddles. RPBE has no dispersion term, so can put a state that dispersion binds, as it does a large adsorbed molecule, far too high. Short launches in RPBE start each run, seed its spins, and print the charges of r²SCAN+rVV10's orbitals, which they then hold still. Their energies and forces, of which VASP can warn, aren't used. HSE06's exact exchange is on VASP's coarser grid (PRECFOCK = Fast), which by an estimate puts about 1% of such cases off by 0.02 to 0.05 eV, or over 10% of a small value.", "search": "Paths were searched with the potential PET-MAD (PET-MAD-S 1.6, learned from r²SCAN without spin), with D3(BJ) added. From 1 choice of reacting atoms it relaxed 152 poses with the bonds half made, tried to climb from 12 of them to saddles, and drove the bonds from 16 other starts, and found 18 paths, repeats included. One of the lowest paths was then tried in DFT. A path, or another reaction altogether, may exist. Beside those counts, a second search from 22 new starts, with another learned potential, offered DFT two further paths. Paths that begin after some other reaction were refused. The lowest product was also sought by a second search, from new starts. In a further try DFT led the etchant to the bond along 5 open lines, which PET-MAD had helped to choose. On a line, one of the etchant's atoms was held near points 0.2 Å apart while the rest relaxed roughly, and was then let go. Saddles were sought freely from the humps of any line that ended as asked. Of 5 starts, none gave the step's new bonds with no other change, and none took the etchant to another atom or bond.", "zero_point_terms": "They are harmonic, from the vibrations of 7 atoms at and around the reacting bonds, with all the others held. DFT's are from central differences of 0.03 Å, which soften the turning of an X–H, so that a free H₂'s or HF's reads up to about 200i cm⁻¹. "}, "known_errors": ["For five abstractions of H from silanes and germane by H or Br atoms in the gas, whose measured activation energies are 0.03 to 0.22 eV, r²SCAN+rVV10 and HSE06-D3(BJ) gave no barrier, and CCSD(T) on r²SCAN+rVV10's paths was 67% too low, so all missed our mark. The highest step of one atom's removal didn't predict the measured activation energies of eight whole etches of Si and SiO₂, and missed our mark. Three of those, all by halogens or their atoms, had a stage for which no path to a stable product was found, and the other five were off by 0.8 eV on average (about 80%). These checks, and any counts of repeated searches, are from calculations in our DFT code, another code. The quickest 26 of 28 steps that were searched afresh in both codes had the same sort of outcome, though in one a search found only a part of the path. Their r²SCAN+rVV10 barriers and other energies differed by a mean 0.018 eV (under 2%), and by at most 0.05 eV but for two reaction energies (0.13 and 0.28 eV), whose searches probably found different products. The other 2 weren't compared.", "In a random 44 steps with a whole barrier, a harder search from another seed moved that by a mean 0.04 eV (3%), and lowered no highest saddle by over 0.05 eV, but in two it found only a barrier 0.3 or 0.5 eV (5 or 48%) higher. Of eight with a partial or stray path, it lowered one by 1.05 eV (75% of those barriers' mean). Of 11 with no barrier, it gave a saddle in one. ", "Energies are electronic ones, extrapolated to no smearing, with no zero-point, thermal or entropy terms and no spin–orbit coupling. They hold for this slab and coverage, and the slab's size wasn't varied for this case.", "A surface that earlier steps prepared may not be in its lowest form. ", "So the lack of a path doesn't show that this step is hard."], "doubts": ["Semilocal DFT spreads an unpaired electron too widely, which usually lowers a radical's barriers, and can remove them.", "This is one patch of 1.5 nm² of one glass, whose sites differ from each other and from other patches'. It has strained small rings, and hollows about 5 Å deep.", "Some of these results are doubtful; see the notes after them."], "reacting_bonds": {"mechanism_searched": "The radical binds to the reacting Si atom, and the bond parts. An attack on the bond's other atom is another step.", "where_the_product's_search_began": "directly", "bonds_to_form": ["Si74–H105"], "bonds_to_break": ["Si74–O78"]}, "outcome": "No path for this step was found, so the barrier is unknown. The search ended thus: “The search hadn't ended after 342 DFT calculations.” The product is the lowest that a separate search with the potential found, relaxed by DFT. That was the first search's, and a lower one was then found.", "values": [{"quantity": "barrier", "definition": "No path was found.", "eV": null}, {"quantity": "adsorption energy", "definition": "The energy of the adsorbed complex less that of the reactants apart. It's negative where the gas binds, before it reacts. Only places near the reacting sites were searched.", "eV": {"r²SCAN+rVV10": -0.09, "HSE06-D3(BJ)": -0.05, "rev-vdW-DF2": -0.09, "RPBE": 0.04}}, {"quantity": "reaction energy", "definition": "The energy of the products apart less that of the reactants apart. It's negative where the step releases energy.", "eV": {"r²SCAN+rVV10": 2.17, "HSE06-D3(BJ)": 2.24, "rev-vdW-DF2": 1.88, "RPBE": 1.43}}, {"quantity": "reaction energy to the lowest product found", "definition": "The same equation's energy, to the lowest product of a separate search over sites and conformers, which a learned potential proposed and DFT relaxed. No path to that product was calculated. This case's series take this value. Its route or site: directly. In it O78 is bonded to Si71.", "eV": {"r²SCAN+rVV10": 2.07, "HSE06-D3(BJ)": 2.13, "rev-vdW-DF2": 1.77, "RPBE": 1.3}, "agreement": "The slab's 3 methods with dispersion agree on the sign, and span 0.36 eV, or 17% of r²SCAN+rVV10's value. RPBE, without dispersion, has the same sign as r²SCAN+rVV10."}], "states": {"about": "All of these are r²SCAN+rVV10's, unless a key names another method. An atom's number is its place in the cell, and a bonded neighbour is any atom within about 1.3 times the sum of the covalent radii, which at a saddle can be a mere contact. Energies count from the surface before the step, with any arriving gas far away. Stiff vibrations are the harmonic ones above 1300 cm⁻¹, of the atoms around the reacting bonds alone. An atom's moment is that within its Voronoi cell. A slab's gap and edges are those of the whole thin slab at its k-points, surface states and underside included, so they aren't the material's own. Where a molecule has no bound empty level, its LUMO is a state of its box. The dipole is the whole cell's, and is positive where its positive end is on top. Bader's charges are from VASP's smooth valence density, in basins that critic2 found, and in tests lay up to 0.23 e from those of our DFT code (about 6% of Si's, and 10% of H's). ", "in_order": [{"state": "the surface before the step", "is": "a minimum", "lengths_Å": {"Si74–O78": 1.6}, "bonded_neighbours_Å": {"Si74": "F100 1.56, F103 1.57, F101 1.57, O78 1.60", "O78": "Si74 1.60, Si71 1.63"}, "bader_charges_e": {"Si74": 3.28, "O78": -1.62}, "gap_eV": {"r²SCAN+rVV10": 6.43, "HSE06-D3(BJ)": 7.52}, "band_edges_from_the_vacuum_eV": {"r²SCAN+rVV10": {"highest_filled": -8.19, "lowest_empty": -1.76}, "HSE06-D3(BJ)": {"highest_filled": -9.15, "lowest_empty": -1.62}}, "dipole_e_Å": -0.34, "angles_deg": {"Si74–O78–Si71": 142}}, {"state": "the arriving gas", "is": "an atom of H", "bonded_neighbours_Å": {"H105": "none"}, "bader_charges_e": {"H105": 0.0}, "moments_muB": {"molecule": 1.0, "H105": 1.0}}, {"state": "the adsorbed complex", "is": "a minimum off the path, the lowest that was found with the gas whole, which may lie at another site", "energy_eV": -0.09, "lengths_Å": {"H105–H93": 1.95, "H105–O92": 2.84}, "bonded_neighbours_Å": {"O92": "H93 0.96, Si71 1.62", "H93": "O92 0.96", "H105": "none"}, "bader_charges_e": {"O92": -1.46, "H93": 0.65, "H105": 0.02}, "moments_muB": {"cell": 1.0, "H105": 0.92}, "gap_eV": {"r²SCAN+rVV10": 4.57, "HSE06-D3(BJ)": 6.59}, "dipole_e_Å": -0.35}, {"state": "the surface after the step", "is": "a minimum", "bonded_neighbours_Å": {"O78": "H91 0.97, Si71 1.64"}, "bader_charges_e": {"O78": -1.48}, "moments_muB": {"cell": 1.0, "O90": 0.85}, "gap_eV": {"r²SCAN+rVV10": 1.26, "HSE06-D3(BJ)": 2.75}, "band_edges_from_the_vacuum_eV": {"r²SCAN+rVV10": {"highest_filled": -8.02, "lowest_empty": -6.76}, "HSE06-D3(BJ)": {"highest_filled": -8.92, "lowest_empty": -6.18}}, "dipole_e_Å": -0.22, "other_bonds_since_the_reactants": "O78–H91 formed, and O90–H91 parted"}, {"state": "the leaving gas", "is": "a molecule of SiHF₃", "lengths_Å": {"Si74–H105": 1.46}, "stiff_vibrations_per_cm": [2353], "bonded_neighbours_Å": {"Si74": "H105 1.46, F103 1.57, F101 1.57, F100 1.57", "H105": "Si74 1.46"}, "bader_charges_e": {"Si74": 3.13, "H105": -0.63}, "homo_lumo_gap_eV": {"r²SCAN+rVV10": 9.83, "HSE06-D3(BJ)": 10.44}}]}, "structures": {"about": "Positions in Å of the reacting groups and the atoms that hold them, with the vacuum along +z. The minima and saddles are r²SCAN+rVV10's. The slab is periodic in its plane, so two bonded atoms may be printed a cell apart.", "the surface before the step": "Si71 10.76 0.31 14.54; Si74 8.90 0.85 16.90; O78 9.52 0.17 15.60; H91 8.28 -1.61 14.98; F100 7.77 -0.04 17.51; F101 10.03 0.99 17.99; F103 8.37 2.30 16.65", "the surface after the step": "Si71 10.67 0.22 14.52; O78 9.33 0.00 15.44; H91 8.98 -0.90 15.34"}, "notes_on_the_results": {"doubts": ["By the surface after the step, O90–H91 parted too. The equation doesn't show that, and the energies include it."]}, "run_times": ["r²SCAN+rVV10 relaxation in VASP, with the learned potential PET-MAD choosing the steps, 2 runs (100 atoms): 433 to 585 s each on 16 vCPUs (AMD EPYC).", "r²SCAN+rVV10 single point in VASP, after a rough start in RPBE, 24 runs (100 to 105 atoms): 195 to 1,304 s each on 32 vCPUs (AMD EPYC, Intel Xeon).", "search for the lowest product with the learned potential PET-MAD and D3(BJ), 3 runs (102 to 105 atoms): 379 to 700 s each on 16 vCPUs (AMD EPYC, Intel Xeon).", "r²SCAN+rVV10 relaxation of a molecule in VASP, with the learned potential PET-MAD choosing the steps, 4 runs (1 to 5 atoms): 91 to 112 s each on 8 vCPUs (AMD EPYC).", "r²SCAN+rVV10 single point of a molecule in VASP, after a rough start in RPBE, 4 runs (1 to 5 atoms): 94 to 146 s each on 8 vCPUs (AMD EPYC).", "r²SCAN+rVV10 relaxation in VASP, with the learned potential PET-MAD choosing the steps, 20 runs (100 to 105 atoms): 293 to 3,208 s each on 32 vCPUs (AMD EPYC, Intel Xeon).", "relaxations with the learned potential PET-MAD and D3(BJ) (104 atoms): 685 s on 8 vCPUs (Intel Xeon).", "search for the step's paths with the learned potential PET-MAD and D3(BJ), 2 runs (105 atoms): 3,130 to 3,669 s each on 16 vCPUs (AMD EPYC, Intel Xeon).", "starts for a second search with the learned potential PET-MAD and D3(BJ), 2 runs (105 atoms): 231 to 493 s each on 8 vCPUs (AMD EPYC).", "searches for saddles and their ends with a learned potential, and not DFT, 2 runs (105 atoms): 14 to 78 s each on one shared H100.", "single points on a second search's paths with the learned potential PET-MAD and D3(BJ) (105 atoms): 242 s on 4 vCPUs (AMD EPYC).", "r²SCAN+rVV10 search for saddles and their ends in VASP, with the learned potential PET-MAD choosing the steps, 2 runs (105 atoms): 31,537 to 86,472 s each on 32 vCPUs (AMD EPYC, Intel Xeon).", "first guesses at the step's saddles with the learned potential PET-MAD and D3(BJ) (105 atoms): 453 s on 16 vCPUs (AMD EPYC).", "relaxations with a learned potential, and not DFT (100 atoms): 7 s on one shared H100.", "checks of the proposed structures with the learned potential PET-MAD and D3(BJ) (105 atoms): 92 s on 8 vCPUs (AMD EPYC).", "rev-vdW-DF2 single point in VASP, after a rough start in RPBE, 5 runs (100 to 105 atoms): 270 to 378 s each on 16 vCPUs (AMD EPYC, Intel Xeon).", "RPBE single point in VASP, after a rough start in RPBE, 5 runs (100 to 105 atoms): 111 to 260 s each on 16 vCPUs (AMD EPYC, Intel Xeon).", "HSE06-D3(BJ) single point in VASP, after a rough start in RPBE, 5 runs (100 to 105 atoms): 274 to 967 s each on 32 vCPUs (AMD EPYC).", "rev-vdW-DF2 single point of a molecule in VASP, after a rough start in RPBE, 2 runs (1 to 5 atoms): 41 to 72 s each on 8 vCPUs (AMD EPYC, Intel Xeon).", "RPBE single point of a molecule in VASP, after a rough start in RPBE, 2 runs (1 to 5 atoms): 18 to 32 s each on 8 vCPUs (Intel Xeon).", "HSE06-D3(BJ) single point of a molecule in VASP, after a rough start in RPBE, 2 runs (1 to 5 atoms): 31 to 55 s each on 8 vCPUs (AMD EPYC, Intel Xeon).", "r²SCAN+rVV10 force constants by finite differences in VASP, 5 runs (100 to 105 atoms): 1,272 to 5,691 s each on 32 vCPUs (AMD EPYC, Intel Xeon).", "r²SCAN+rVV10 force constants by finite differences in VASP, 2 runs (1 to 5 atoms): 307 to 754 s each on 8 vCPUs (AMD EPYC, Intel Xeon).", "search for open lines to the bond with the learned potential PET-MAD and D3(BJ) (105 atoms): 622 s on 16 vCPUs (AMD EPYC).", "r²SCAN+rVV10 search for a direct attack in VASP, with the learned potential PET-MAD choosing the steps, 5 runs (105 atoms): 2,356 to 5,820 s each on 32 vCPUs (AMD EPYC, Intel Xeon)."]}